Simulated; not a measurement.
{"formula": "LiGaW2O8", "space_group": "P2/c", "property": "point defect", "of": {"defect": "Si on Ga's site"}, "method": {"name": "r²SCAN supercell at one k-point, searched from several starting structures in PBEsol, corrected for its size, and set against HSE06's band edges", "program": "VASP 6.6.1, with our DFT code for the band edges and the permittivity, and pydefect 0.10.1 for the correction"}, "notes": ["Charges from +1 to −1 were calculated, in a supercell of 96 atoms whose images lie 10.9 Å apart. There, at one mean-value k-point, away from Γ, VASP relaxed ten defect structures with PBEsol, and then, with r²SCAN, the best at each charge that the defect held. A relaxation stops, often at its first step in the second functional, once it is predicted to gain under 4 meV more in the first or 8 meV in the second, and that gain is counted. One that runs out of steps may have up to 50 meV left. The size correction (after Kumagai and Oba) uses a static permittivity of 13 to 21 by axis.", "Only the nearest neighbours are listed, so longer bonds may be left out. In such a compound of W, HSE06's gap may be too wide as well as too narrow, and the levels' depths err with it. The edges' error also passes into the formation energies of charged states, and of those with a shallow or localised carrier.", "The remaining notes are on the crystal's structure and ground state.", "A real form can lie above another if it is made at high pressure or temperature. DFT can also misrank two forms, as r²SCAN puts rutile above anatase, and hcp Co above bcc.", "In a wide-gap oxide of Ti, V, Nb, Ta, Mo or W, the gap in r²SCAN is typically 0 to 15% below the measured edge of absorption, by our tests."], "caution": "Some of these results are doubtful; see the notes after them.", "structure": {"cell": {"a": 9.3, "b": 5.665, "c": 4.884, "beta": 90.41}, "sites": [["Li", "2e", 0, 0.16, 0.25], ["Ga", "2f", 0.5, 0.1681, 0.25], ["W", "4g", 0.2498, 0.316, 0.7429], ["O", "4g", 0.1278, 0.1203, 0.6007], ["O", "4g", 0.1524, 0.4005, 0.0589], ["O", "4g", 0.3698, 0.3799, 0.426], ["O", "4g", 0.3861, 0.1186, 0.9105]], "relaxed_in": "r²SCAN", "starting_structure": "a calculated one from the Materials Project"}, "values": {"host_band_gap_eV": 4.68, "stable_charges": [1, 0], "further_charges_may_be_stable": true, "transition_levels": [{"charges": "+1/0", "above_valence_band_eV": 3.76, "below_conduction_band_eV": 0.92, "kind": "electron localised at the defect"}], "formation_energy_with_fermi_level_at_valence_band_top_eV": {"+1": -1.95, "0": 1.81}, "formation_energy_with_fermi_level_in_mid_gap_eV": 0.39, "growth_for_these_energies": {"favours_the_defect": "most", "chemical_potentials_from_elements_at_0_K_eV": {"Si": -4.04, "Ga": -1.5}, "in_equilibrium_with": ["solid Li₂W₂O₇ from the Materials Project", "solid W₉O₂₆ (structure by analogy)", "solid W₁₇O₄₇ from the Materials Project", "solid LiGaSiO₄ from the Materials Project"]}, "unpaired_electrons": {"+1": 0, "0": 1}, "capture_of_a_carrier": {"charge_before": 0, "captures": "hole", "zero_phonon_line_eV": 3.76, "relaxation_energy_eV": 0.93, "mean_phonon_energy_meV": 78, "huang_rhys_factor": 11.9, "classical_barrier_to_nonradiative_capture_eV": 2.15, "emission_peak_if_radiative_eV": 2.83, "emission_width_at_300_K_eV": 0.67}}, "ground_state": {"method": "r²SCAN", "program": "our DFT code", "energy_above_hull_meV_per_atom": 7, "magnetic_order": "none"}, "notes_on_the_results": {"notes": ["Aligned by the mean electrostatic potential, HSE06's valence-band top lies 0.74 eV below r²SCAN's, and its conduction-band bottom 0.43 eV above r²SCAN's, whose gap is 3.51 eV with the supercell's settings. These values leave out spin–orbit coupling, which narrows the ground state's gap by 0.02 eV. Unless it is said below, a deep level stays put while those edges move, so its depth changes by that edge's shift.", "At the level (+1/0) the electron is localised on a single W (one with 6 O neighbours). Its energy is taken from the orbital that it fills, in the distorted cell with that orbital empty, since r²SCAN would spread it out, and moves with the conduction-band bottom from r²SCAN to HSE06. It isn't known whether the defect can turn negative, since no starting structure put a second electron into the first one's distortion.", "At a charge of +1, it has 6 O at 1.75 to 1.94 Å, where Ga had 6 O at 1.91 to 2.09 Å. At a charge of 0 the defect has the localised electron. 70% of its orbital is on one W, with 7% on one O nearby. The W's 6 bonds to O, of 1.73 to 2.22 Å, lengthen by between 0.00 and 0.13 Å.", "At a charge of 0 the defect can capture a hole from the valence-band top, which frees 3.76 eV. The atoms then move, by 2.0 amu^½ Å in mass-weighted distance, and give 0.93 eV to phonons, so the emission peaks at 2.83 eV. Of that relaxation, 0.32 eV is the correction for the cell's size, mostly for the ions' polarisation beyond it. The motion and its forces are only those within the cell. By the forces that set off that motion, the phonons' mean energy is 78 meV, and so the Huang–Rhys factor is 12. That makes the band 0.64 eV wide at half its height in the cold, and 0.67 eV at 300 K. The two states' parabolas cross 2.1 eV up, which is the classical barrier to capture without light. Any error in HSE06's gap passes into these energies. Stiff modes rule the phonons' mean energy, so the Huang–Rhys factor is a lower bound. The hole is taken from its band's edge, though by this method it first traps itself in this crystal, by 0.80 eV, which would lower the zero-phonon line by as much. In our tests in GaN, this method's emission peaks were 0.15 to 0.9 eV too low.", "At a charge of −1 the extra electrons spread widely from each of the search's usual starting structures that settled in PBEsol, whose conduction band lies too low. A DX centre isn't ruled out.", "By this method an electron also traps itself in the perfect crystal, by 0.62 eV, so no more than the rest of its depth binds it to the defect.", "O₂ is taken as no richer than at 1000 K and 1 bar, and all else is at 0 K. With the Fermi level less than 1.95 eV above the valence-band top its energy is below zero, so it would form until it had pushed the Fermi level back.", "The remaining notes are on the crystal's structure and ground state.", "The crystal lies 7 meV per atom above another structure of this formula, one built by analogy with a form of LiInW₂O₈, in space group C2/c."], "on_the_method": {"known_error": "Twenty donors' levels were 0.15 eV from measured ones on average, but the seven deeper than 0.1 eV were 0.4 off and the worst 1.4; formation energies were 0.5 eV off for Schottky and Frenkel pairs, nearly all in halides, and a like calculation of neutral oxygen vacancies was 0.8 eV off."}}, "run_times": {"this_property": ["Our DFT code, r²SCAN single point (24 atoms, 36 k-points): 10 s on 4 vCPUs (AMD EPYC).", "Our DFT code, HSE06 single point with band energies (24 atoms, 24 k-points, bands at 5 k-points): 92 s on 16 vCPUs (AMD EPYC).", "Our DFT code, r²SCAN single point with band energies (24 atoms, 72 k-points, bands at 4 k-points): 18 s on 4 vCPUs (AMD EPYC).", "Our DFT code, r²SCAN DFPT Γ-point phonons, permittivity and Born charges with their ground state (24 atoms, 36 k-points, further k-points of its own for the field's response): 53 s on 16 vCPUs (AMD EPYC).", "pydefect, finite-size charge corrections, 17 runs: 2 to 4 s each on 4 vCPUs, summing to 38 s.", "Its runs, timed or not, include those on the perfect crystal, and any on an element, but not those behind its hull of competing phases."]}}